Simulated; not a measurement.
{"formula": "NaUBrCl4", "space_group": "C2/m", "property": "refractive index and optical absorption", "method": {"name": "r²SCAN+U by independent particles, moved to HSE06's gap, without excitons, local fields, phonons or spin–orbit coupling", "program": "dft", "known_error": "We have no test on magnets, and in our tests on 54 other crystals with direct gaps over 1.2 eV, it missed the refractive index measured below the gap by 3% on average."}, "notes": ["In a magnet one shift for all transitions is crude, and those within an ion's own shell, which colour many such crystals, are missing. With uranium, spin–orbit coupling could lower the edge by anything from almost nothing to about 1.2 eV, and no value from this spectrum is corrected for that. If p, d or f levels of uranium form a band edge, spin–orbit coupling mixes them, which can brighten a weak or forbidden transition, though not one that parity forbids, and can shrink the spread between polarisations. r²SCAN+U misplaces the f levels of uranium, so the transitions from or to them are unreliable.", "Spin–orbit coupling, which is left out, splits a partly filled f shell, and may change the gap and this spectrum markedly.", "The onsets share the error of HSE06's gap. We have no test on such magnets, and in our tests on four magnetic dioxides of actinides HSE06 missed the measured gap by 0.3 eV on average.", "Coordinates of k are in the reciprocal axes of the conventional cell.", "The remaining notes are on the crystal's structure and ground state.", "The ground state's moments on uranium are the spins alone, without the orbital moments that spin–orbit coupling brings. The real moments on uranium, and their order, may be quite different, or they may vanish.", "In our tests on UO₂, CeO₂ and CeF₃, the gap in r²SCAN+U was about 1 to 3 eV too narrow (against the measured gaps in Chen and Kaltsoyannis, J. Phys. Chem. C 126, 11426, 2022; Lukens et al., Chemical Science, 2023; and Itoh et al., Journal of Luminescence, 2009).", "With spin–orbit coupling a gap in r²SCAN+U is usually too narrow, so it needn't be nearer the real one than the gap without.", "r²SCAN+U can choose the wrong magnetic order, or give one to a crystal that really has none."], "caution": "Some of these results are doubtful; see the notes after them.", "structure": {"cell": {"a": 12.186, "b": 8.989, "c": 9.944, "beta": 111.1}, "sites": [["Na", "4i", 0.1141, 0, 0.3865], ["U", "4i", 0.3603, 0, 0.7885], ["Br", "4i", 0.3821, 0, 0.0863], ["Cl", "4i", 0.1266, 0, 0.6749], ["Cl", "4i", 0.3588, 0, 0.5292], ["Cl", "8j", 0.1321, 0.2134, 0.1996]], "relaxed_in": "r²SCAN+U (U = 1 eV on uranium)", "starting_structure": "a calculated one from the Alexandria database"}, "values": {"refractive_index_at_long_wavelengths": 1.64, "electronic_permittivity": 2.7, "refractive_index_at_589_nm": 1.68, "refractive_index_at_589_nm_by_polarisation": {"at 13° from a": 1.64, "along b": 1.68, "at 34° from c": 1.71}, "birefringence_at_long_wavelengths": 0.058, "birefringence_at_589_nm": 0.069, "abbe_number": 28, "onset_of_direct_absorption_at_1_per_μm_eV": 3.42, "onset_above_band_gap_eV": 0.29, "onset_of_direct_absorption_at_10_per_μm_eV": 4.67, "direct_absorption_at_589_nm_per_μm": 0, "efficiency_of_an_ideal_solar_cell_0.5_μm_thick_by_direct_absorption_percent": 0.9}, "ground_state": {"method": "r²SCAN+U", "program": "dft", "energy_above_hull_meV_per_atom": 40, "magnetic_order": "ferromagnetic", "kind_of_order_is_decided_in_this_method": false}, "notes_on_the_results": {"notes": ["Every transition is moved up by 1.38 eV, which makes the least direct gap 3.13 eV, as in HSE06. That is also its band gap.", "The transition across r²SCAN+U's least direct gap, at the zone-boundary point k = (1, 0, 0), is forbidden or nearly so: its Kane energy 2|p|²/m is under 0.01 eV. No transition at that point up to 3.0 eV higher has a mean Kane energy of 1 eV.", "Some polarisation reaches 1 per μm at 3.40 eV, but from 3.92 to 4.26 eV none does, and only at 4.65 eV do they all. The first polarisation lies at 43° from c and the last at 12° from a, 80° apart. In between, the strongest absorption falls back to 0.01 per μm, at 4.16 eV.", "Up to 10 eV, the mean ε₂, smoothed by 0.1 eV, has peaks of 0.15 at 3.5 eV, 0.71 at 4.7 eV, 1.7 at 6.0 eV and 3.3 at 8.1 eV.", "Sunlight (AM1.5G) offers 1.2 mA/cm² above the band gap of 3.13 eV, of which a film 500 nm thick on a mirror, with no reflection at its front, absorbs 0.4. With only the radiative loss of a perfect absorber with that gap, a film's efficiency would be 0.9%.", "A weaker band lies below the main absorption, and the onset at 1 per μm may be either's.", "The remaining notes are on the crystal's structure and ground state.", "The magnetic order is undecided, since the lowest states are too close to rank with confidence."]}, "run_times": {"this_property": ["HSE06 single point with band energies (14 atoms, 18 k-points, bands at 4 k-points, spin-polarised): 27 min on 16 vCPUs (Intel Xeon).", "HSE06 single point with band energies (14 atoms, 18 k-points, bands at 4 k-points, spin-polarised): 11 min on 32 vCPUs (Intel Xeon).", "PBEsol+U single point, 2 runs (14 atoms, 9 k-points, spin-polarised): 10 to 28 s each on 4 vCPUs (Intel Xeon).", "PBEsol+U search for the lowest filling of the orbitals (14 atoms, 9 k-points, spin-polarised, light settings): 3.2 min on 4 vCPUs (Intel Xeon).", "r²SCAN+U single point with independent-particle optics, 2 runs (14 atoms, 72 k-points, spin-polarised): 77 s (1 k-point for the optics, 53 empty bands) and 15 min (110 empty bands, k·p interpolation between the k-points) on 16 vCPUs (Intel Xeon).", "Together these used 18 vCPU-hours."]}}